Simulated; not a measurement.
{"formula": "Mg2NiIn2", "space_group": "I4_1/amd", "property": "plasma frequency and Fermi velocity", "method": {"name": "r²SCAN", "program": "The DFT code and BoltzTraP2 26.3.1", "known_error": "In our tests on 28 metals, its plasma frequencies missed the measured ones by 13% in the median and were mostly too high, most of all in the magnets Fe and FeSn, at 1.7 and 2.6 times the measured."}, "notes": ["BoltzTraP2 interpolated the bands from 4499 irreducible k-points. The sums over the Fermi surface are at 300 K, without spin–orbit coupling. The plasma frequency is Drude's, unscreened. All electrons are taken to have one mean free path λ, which isn't calculated. Correlations that make electrons heavier are left out."], "structure": {"origin_choice": 2, "cell": {"a": 4.367, "c": 21.392}, "sites": [["Mg", "8e", 0, 0.25, 0.1955], ["Ni", "4a", 0, 0.75, 0.125], ["In", "8e", 0, 0.25, 0.0571]], "relaxed_in": "r²SCAN", "starting_structure": "a calculated one from the Alexandria database"}, "values": {"plasma_frequency_eV": 6.71, "rms_fermi_velocity_1e5_m_per_s": 8.91, "resistivity_times_mean_free_path_1e-16_ohm_m2": 10.1, "lowest_plasma_frequency_eV": 6.69, "highest_plasma_frequency_eV": 6.74, "resistivity_times_mean_free_path_along_best_axis_1e-16_ohm_m2": 9.95, "resistivity_times_mean_free_path_along_worst_axis_1e-16_ohm_m2": 10.2}, "ground_state": {"method": "r²SCAN", "program": "dft", "energy_above_hull_meV_per_atom": 63, "magnetic_order": "none"}, "notes_on_the_results": {"notes": ["The plasma frequency is 6.69 eV in the ab plane and 6.74 along c, with a root mean square of 6.71. On their own k-mesh, these sums have 0.44 states per eV and atom at the Fermi level.", "The resistivity times λ is 10.2 × 10⁻¹⁶ Ω m² in the ab plane and 9.95 along c, with a harmonic mean of 10.1."]}, "run_times": {"this_property": ["r²SCAN single point with band energies (10 atoms, 243 k-points, bands at 60 k-points): 24 s on 4 vCPUs (Intel Xeon).", "r²SCAN single point with band energies, 12 runs (10 atoms, 243 k-points): from 5 s (bands at 108 k-points) to 21 s (bands at 1,499 k-points) on 16 vCPUs, summing to 2.6 min.", "BoltzTraP2, band interpolation and Boltzmann transport, 5 runs (10 atoms, 8 bands): from 10 s (60 irreducible k-points) to 27 s (1,624 irreducible k-points) on 4 vCPUs (AMD EPYC), summing to 74 s.", "BoltzTraP2, band interpolation and Boltzmann transport (10 atoms, 8 bands, 4,499 irreducible k-points): 1.8 min on 32 vCPUs (AMD EPYC).", "Together these used 1.8 vCPU-hours."]}}